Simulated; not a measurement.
{"formula": "Ta5Si", "space_group": "Cmmm", "property": "electron–phonon coupling and superconductivity", "method": {"name": "An attempt at harmonic phonons and their coupling to the electrons by linear response in PBEsol, with spin–orbit coupling, and then at the isotropic Eliashberg equations, with an assumed μ* of 0.13, the conventional value (arXiv:cond-mat/9604124), which we take at the phonons' root mean square energy", "program": "dft"}, "notes": ["The second relaxation has no spin–orbit coupling.", "It's in PBEsol since we don't run r²SCAN's linear response with spin–orbit coupling."], "caution": "Some of these results are doubtful; see the notes after them.", "structure": {"cell": {"a": 4.441, "b": 13.338, "c": 3.486}, "sites": [["Ta", "2a", 0, 0, 0], ["Ta", "4i", 0, 0.3383, 0], ["Ta", "4j", 0, 0.161, 0.5], ["Si", "2c", 0.5, 0, 0.5]], "relaxed_in": "r²SCAN", "starting_structure": "a guess, made by putting other elements into a known structure and scaling its cell"}, "values": {"electron_phonon_coupling_lambda": null, "superconducting_temperature_K": null}, "ground_state": {"method": "r²SCAN", "program": "dft", "energy_above_hull_meV_per_atom": 163, "magnetic_order": "none"}, "notes_on_the_results": {"notes": ["No value is given. In PBEsol it has an imaginary harmonic phonon, of 1.0i meV at q = (0, 1, 0) in the reciprocal axes of the cell that is given, which is small enough to be an error of the meshes or the functional. In that phonon, Ta has 100% of the atoms' mean square displacement. That displacement is 100% along a. Of the mean square motion between Ta and its nearest neighbours (Ta and Si), 1% is along the bonds and the rest across them. There were 3 runs, in which the phonons' mesh, the k-points and the Fermi surface's mesh stood for supercells of the following widths. At 12, 35 and 93 Å, some phonons came out imaginary between the calculated wavevectors, and λ was 0.51. At 13, 40 and 106 Å, some phonons came out imaginary between the calculated wavevectors, and λ was 0.50. At 16, 32 and 96 Å, a calculated phonon was imaginary, at 1.0i meV. No larger mesh was tried, by our limits on a calculation's memory and time. The last run that gave numbers is the one at 13, 40 and 106 Å.", "The run's numbers follow all the same. They may be far off.", "The DFT code relaxed the crystal again in PBEsol, where its volume is 1.8% smaller. Linear response gave its harmonic phonons and their coupling to the electrons, with spin–orbit coupling, on a mesh that stands for a supercell 13 Å wide. The electrons' smearing of 0.4 eV, with which the phonons were calculated, can hide a weak charge-density wave. For the sums over the Fermi surface, the phonons and their coupling were interpolated onto a much denser mesh.", "Coupling: λ = 0.50, with 0.66 states per eV per atom at PBEsol's Fermi level. The phonons that couple have a logarithmic mean of 13.1 meV and a root mean square of 15.7 meV, so λ⟨ω²⟩ = 124 meV². That product goes inversely as the mass of the atoms that move, so it weighs light atoms most, and compares the strength of scattering only between crystals of like masses. The highest phonon is 37.9 meV.", "Phonons under 13.3 meV give half of λ. By wavevector, the 43% of the zone that couples most strongly gives half. The three lowest of the 18 branches give 32%. By the atoms that move, Ta gives 0.47 and Si gives 0.03.", "Transition: the isotropic Eliashberg equations give 0.99 K with an assumed repulsion of μ* = 0.13 at the phonons' root mean square energy, 1.7 K with 0.10 and 0.51 K with 0.16. McMillan's formula gives 1.1 K, and Allen and Dynes's 1.2 K.", "The anisotropic equations, which let the gap vary over the Fermi surface as it can in a clean crystal, and follow the density of states away from the Fermi level, give 0.97 K. At a quarter of that temperature, the middle 90% of the states at the Fermi level have gaps of 0.119 to 0.173 meV, a spread of 38% of their mean. With a transition under 1 K, that spread is unsure, and isn't among the values.", "The coupling makes the electrons 1 + λ = 1.50 times as heavy, and with that their heat capacity over the temperature is γ = 13.94 mJ/(mol K²) per formula unit. The bands alone give a plasma energy of E = 3.5 eV and a Fermi speed of v = 0.34 × 10⁶ m/s, in the mean over directions. Without defects, the London penetration depth is then ħc√(1 + λ)/E = 70 nm. Mitrović's fit gives a superconducting gap of Δ = 0.151 meV for the isotropic transition, and so a coherence length of ħv/(πΔ(1 + λ)) = 318 nm.", "With an eighth of the points on the mesh for the Fermi surface, λ comes out within 1%, and the transition within 0.1 K. The full mesh's density of states is within 3% of the converged one. These numbers are from the run at 13, 40 and 106 Å. At q = (0.5, 0.5, 0) and q = (0.5, 0.5, 0.5) in the reciprocal axes of the cell that is given, where a distortion would double the primitive cell, the phonons are merely interpolated, so an instability there could be missed. The usual correction of the interpolated phonons, from a finer mesh of k-points, couldn't be had, so they are interpolated plainly, which can put λ a fifth or more off."], "on_the_method": {"known_error": "In our tests on 11 heavy superconductors it gave 0.4 to 3.4 times the measured transition temperatures, and typically 0.8 times. Those runs had passed the checks that this one failed."}}, "run_times": {"this_property": ["PBEsol single point, 2 runs (6 atoms): 7 s (105 k-points) and 14 s (864 k-points) on 4 vCPUs (Intel Xeon).", "PBEsol relaxation (6 atoms, 336 k-points, 6 steps): 17 s on 4 vCPUs (Intel Xeon).", "PBEsol+SOC DFPT electron–phonon coupling with its ground state, Boltzmann resistivity and Eliashberg equations, 2 runs (6 atoms): 90 min (324 k-points, 12-point q-mesh, 6,144-point fine k- and q-mesh) and 2.5 h (486 k-points, 18-point q-mesh, 9,216-point fine k- and q-mesh) on 60 vCPUs (Intel Xeon).", "PBEsol+SOC DFPT electron–phonon coupling with its ground state, Boltzmann resistivity and Eliashberg equations, completed despite an imaginary phonon (6 atoms, 256 k-points, 32-point q-mesh, 6,912-point fine k- and q-mesh): 85 min on 60 vCPUs (Intel Xeon).", "Together these used 324 vCPU-hours."]}}